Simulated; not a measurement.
{"formula": "VP2O7", "space_group": "P2_1/c", "property": "relaxed structure and formation energy", "method": {"name": "r²SCAN+U (U = 1 eV on V)", "program": "dft", "known_error": "On oxides and halides with a U in our tests, it missed measured formation enthalpies by 0.03 eV per atom and volumes by 1% on average. Its competing phases and elements may have used any of our builds. Put on one zero, their energies agreed within 0.13 meV per atom in nine of ten, but about one magnetic run in fifty ended in another state."}, "notes": ["A learned potential took the relaxation's first steps, and DFT finished it. No distortion of lower symmetry was looked for, except any that an order of spins or orbitals brings, so the crystal may be unstable against one.", "The hull is built from a list of measured and predicted phases of these elements, in the same method. Most of those were relaxed by a learned potential and then loosely by DFT, which in a few left the potential's cell as it was.", "The energies of the metals with a U, and of O₂, F₂ and Cl₂, each have a shift that is fitted to measured formation enthalpies.", "A label such as P1 counts that element's sites, in the structure's order.", "The formation energy is relative to V's fitted energy, black P (measured enthalpies usually start from red P or else from white P, which lies higher) and O₂'s fitted energy.", "Its gap is called direct or indirect in the zone of the magnetic cell, which is twice as large as the crystal's primitive cell and folds its bands.", "In our tests on six oxides and oxyhalides of Ti or V with one d electron, the gap in r²SCAN with a U was 0.1 to 0.7 eV too narrow in three, but about 0.8 too wide in the three whose measured gaps are only 0.1 to 0.2 eV.", "r²SCAN+U can choose the wrong magnetic order, or give one to a crystal that really has none.", "A U can give moments to a compound with one d electron that really has none, as it does the metal SrVO₃, and VO₂, whose ions really pair."], "caution": "Some of these results are doubtful; see the notes after them.", "values": {"formation_energy_eV_per_atom": -2.459, "energy_above_hull_meV_per_atom": 0, "band_gap_eV": 1.3, "gap_is_direct": false, "least_direct_gap_eV": 1.31, "density_g_per_cm3": 2.93, "volume_Å3_per_atom": 12.75, "magnetic_order": "antiferromagnetic", "kind_of_order_is_decided_in_this_method": true, "net_moment_μB_per_formula_unit": 0.0, "dimensions_of_bonding": 3, "is_polar": false, "nearest_neighbours_Å": {"P–O": 1.5, "V–O": 1.84}, "neighbours": {"V": "6 O at 1.84 to 1.98 Å [VO₆ octahedron]", "P1 and P2": "4 O at 1.50 to 1.59 Å", "O1, O2, O3, O4, O5 and O7": "1 P at 1.50 to 1.54 Å and 1 V at 1.84 to 1.98 Å (P–O–V 131 to 163°)", "O6": "2 P at 1.59 Å (133° apart)"}, "lowest_mixture_of_other_formulas": [{"formula": "V2P5O16", "space_group": "P2/c", "share_of_atoms": 0.767, "formation_energy_eV_per_atom": -2.464, "structure_is_from": "the Materials Project"}, {"formula": "VO(PO4)", "space_group": "P4/n", "share_of_atoms": 0.233, "formation_energy_eV_per_atom": -2.397, "structure_is_from": "the Materials Project"}], "energy_above_that_mixture_meV_per_atom": -11}, "measured": ["Measured on VP2O7 (P21): volume 12.38 Å³/atom (diffraction)."], "structure": {"cell": {"a": 8.463, "b": 5.136, "c": 13.257, "beta": 117.74}, "sites": [["V", "4e", 0.2303, 0.2423, 0.4663], ["P", "4e", 0.1977, 0.7326, 0.6151], ["P", "4e", 0.3293, 0.7427, 0.8619], ["O", "4e", 0.0145, 0.7113, 0.1083], ["O", "4e", 0.2123, 0.0471, 0.0857], ["O", "4e", 0.2178, 0.5452, 0.3752], ["O", "4e", 0.2476, 0.5751, 0.0498], ["O", "4e", 0.2553, 0.0298, 0.3544], ["O", "4e", 0.3376, 0.7171, 0.2452], ["O", "4e", 0.4765, 0.2306, 0.0474]], "relaxed_in": "r²SCAN+U (U = 1 eV on V)", "before_relaxation": {"source": "a calculated one from the Alexandria database", "space_group": "P2_1/c", "cell": {"a": 8.685, "b": 5.205, "c": 13.44, "beta": 117.27}, "sites": [["V", "4e", 0.2315, 0.2447, 0.4694], ["P", "4e", 0.19, 0.7329, 0.6156], ["P", "4e", 0.3325, 0.7408, 0.8629], ["O", "4e", 0.0118, 0.7226, 0.1123], ["O", "4e", 0.209, 0.0431, 0.0854], ["O", "4e", 0.2281, 0.5463, 0.3802], ["O", "4e", 0.2333, 0.5696, 0.0501], ["O", "4e", 0.2605, 0.0291, 0.3589], ["O", "4e", 0.3302, 0.7195, 0.2436], ["O", "4e", 0.4749, 0.2346, 0.0533]]}}, "notes_on_the_results": {"notes": ["Through its 6 O, V shares corners with 6 P. Through its 4 O, each P shares corners with 3 V and 1 P (P–O–P 133°).", "Another structure of this formula, one from Alexandria in space group P-1, lies 2 meV per atom below the crystal, which counts as a tie, and has nearly the same volume.", "Occupations of the d shells' natural orbitals, out of 1 for each spin, with U = 1 eV on V: V, majority 0.98, 0.32, 0.27, 0.22 × 2 and minority 0.28, 0.26, 0.17 × 2, 0.11.", "The electrons with a U may settle in several states, and this is the lowest that a search found in this cell."]}, "run_times": {"relaxation_and_ground_state": ["The learned potential PET-OMat, first guess at the structure, which DFT may not use (40 atoms): 12 s on 4 vCPUs (AMD EPYC).", "r²SCAN+U single point, 23 runs (spin-polarised): from 9 s (40 atoms, 18 k-points, light settings) to 2.7 min (40 atoms, 80 k-points) on 16 vCPUs, summing to 15 min.", "r²SCAN+U single point (40 atoms, 18 k-points, light settings): 27 s on 4 vCPUs (Intel Xeon).", "r²SCAN+U search for the lowest filling of the orbitals (40 atoms, 9 k-points, spin-polarised, light settings): 4.7 min on 4 vCPUs (Intel Xeon).", "r²SCAN+U search for the lowest filling of the orbitals (80 atoms, 6 k-points, spin-polarised, light settings): 62 s on 16 vCPUs (Intel Xeon).", "r²SCAN+U relaxation (40 atoms, 36 k-points, spin-polarised, 8 steps): 91 s on 16 vCPUs (Intel Xeon).", "r²SCAN+U single point with band energies, 2 runs (80 atoms, 40 k-points, spin-polarised): 2.2 min (bands at 54 k-points) and 3.4 min (bands at 58 k-points) on 16 vCPUs.", "Together these used 6.5 vCPU-hours."]}}